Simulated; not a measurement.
{"formula": "La6CoRhIr2", "space_group": "R3", "property": "orbital make-up of the electronic states", "method": {"name": "r²SCAN, with Löwdin's projections of the states", "program": "our DFT code", "known_error": "In our tests on 61 crystals, our DFT code and VASP agreed within 0.05 eV on a centre and 1 point on a share nine times in ten, but another choice of orbitals often changes a share by 10 to 60% of itself, and typically moves a centre by 0.1 eV, or by 0.3 for an early metal's d and 0.7 for a metal's p."}, "notes": ["Our DFT code projects the states on free atoms' orbitals, made orthogonal by Löwdin's method, and our own script averages over energy, so counts and shares are approximate.", "A shell's centre is the mean energy of the middle 80% of its filled states, over all its element's atoms, and its marks are the means around their 10% and 90% points. Its count includes its share of the bonds, so a formally empty shell has one too.", "Energies are from the Fermi level, and states are counted down to −12 eV, or −17 for La 5d. A shell may have gaps between its marks, so its centre is a mean and needn't be a level. Weight in a distant band can pull a mark far out, and the centre too.", "Densities of states are of both spins, and are converged to about 5%, except beside narrow peaks and in dips. Those at the Fermi level are averaged over about 0.1 eV, so beside a steep edge they take in its tail.", "The rest of the states lies in shells that aren't named, such as most elements' outer s, or in no orbital, as between the atoms. Most metals' empty p shells aren't projected on, so their neighbours' counts and shares take in part of that weight.", "The d shell of La is wide enough to take in part of the neighbours' states, so its weight in the filled states and at the Fermi level can be too high.", "The f shell of La is empty in the free atom, so its count is mixed in from other states, and its weight in the filled states and at the Fermi level depends much on the projection.", "These states are calculated without spin–orbit coupling, which would split Ir 5d.", "The remaining notes are on the crystal's structure and ground state.", "r²SCAN puts the magnetic metals Cr, Fe and Co too low in energy beside many of their compounds, so one that has been made can seem unstable, most of all where that element is among its competing phases."], "structure": {"cell": {"a": 7.172, "c": 19.555}, "sites": [["La", "9b", 0.0001, 0.671, 0], ["La", "9b", 0.0006, 0.3251, 0.8351], ["Co", "3a", 0, 0, 0.9251], ["Rh", "3a", 0, 0, 0.4203], ["Ir", "3a", 0, 0, 0.084], ["Ir", "3a", 0, 0, 0.5806]], "relaxed_in": "r²SCAN", "starting_structure": "a calculated one from the Alexandria database"}, "values": {"filled_shells": {"La 5d": {"electrons_per_atom": 2.1, "centre_eV": -2.07, "lower_mark_eV": -3.5, "upper_mark_eV": -0.4}, "La 4f": {"electrons_per_atom": 0.2, "centre_eV": -1.9, "lower_mark_eV": -3.2, "upper_mark_eV": -0.4}, "Co 3d": {"electrons_per_atom": 8.0, "centre_eV": -1.27, "lower_mark_eV": -1.9, "upper_mark_eV": -0.9}, "Rh 4d": {"electrons_per_atom": 8.4, "centre_eV": -2.45, "lower_mark_eV": -3.4, "upper_mark_eV": -1.7}, "Ir 5d": {"electrons_per_atom": 8.0, "centre_eV": -2.69, "lower_mark_eV": -3.4, "upper_mark_eV": -1.8}}, "states_at_the_fermi_level_per_eV_per_atom": 0.48, "mean_states_per_eV_per_atom_in_ranges_from_the_fermi_level": {"−1.5 to 0 eV": 1.07, "−0.3 to 0 eV": 0.53, "0 to 0.3 eV": 0.56, "0 to 1.5 eV": 1.16}, "shares_at_the_fermi_level_percent": {"La 5d": 56, "Co 3d": 7, "La 4f": 6, "Ir 5d": 5, "Rh 4d": 3, "the rest": 23}, "states_at_the_fermi_level_per_eV_per_atom_of_its_element": {"La 5d": 0.45, "La 4f": 0.049, "Co 3d": 0.35, "Rh 4d": 0.14, "Ir 5d": 0.11}}, "ground_state": {"method": "r²SCAN", "program": "our DFT code", "energy_above_hull_meV_per_atom": 87, "magnetic_order": "none"}, "notes_on_the_results": {"notes": ["Within 1.5 eV of the Fermi level the density of states, per eV and atom and averaged over about 0.1 eV, is highest (2.74) at −1.25 eV. It stays above half of that from −1.48 to −1.07 eV. Within 1.5 eV of the Fermi level it is lowest (0.42) at +0.10 eV."]}, "run_times": {"this_property": ["Our DFT code, r²SCAN single point with density of states (10 atoms, 6×6×6 k-mesh, 11×11×11 k-mesh for the density of states): 59 s on 16 vCPUs (AMD EPYC)."]}}